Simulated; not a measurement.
{"material": "amorphous Al₂Ti₂O₇ on 4H-SiC", "family": "amorphous insulators on GaN and silicon carbide", "design": {"channel": "4H-SiC", "host": "Ti", "guest": "Al", "share": 0.5, "nitrogen": 0}, "what": "one cell of amorphous Al₂Ti₂O₇", "formula": "Al20Ti20O70", "method": "Quenched from the melt with the learned potential PET-MAD, which also gave the vibrations, and relaxed with its cell in r²SCAN (our DFT code). The gap with vibrations is from one snapshot, so its difference from the gap at rest is noisy. A gap is at Γ. It passes over one filled level for every 20 anions, and up to as many empty ones that are spread over fewer than ten atoms. The optical permittivity is from r²SCAN in VASP.", "check_against_measurements": {"summary": "Barriers for holes were compared with 18 photoemission values from three groups, mostly of simple oxides on GaN. A change of insulator within one group's values was 0.63 eV off, against 1.03 eV for predicting no change, but among the metal oxides alone it was hardly better than predicting no change. Barriers for electrons failed the same check (1.6 eV off, no better than no change), and oxynitrides, the interface's own dipole and the other properties are unchecked.", "properties": {"barrier for holes": {"bar": "missed, with an error in a change of 0.63 eV, where 0.5 was allowed and predicting no change gives 1.03", "least_change_taken_as_resolved": "0.65 eV"}}, "failed": {"barrier for electrons": "an error in a change of 1.63 eV, against a bar of 0.50 and 1.60 for predicting no change"}}, "known_limit": "Against 12 measured cases on GaN and SiC, ten of this method's conduction edges were within about 0.8 eV, as often high as low. MgO's was about 3 eV too low, and that of an oxide of Al and Ti 1.5 eV too high. So a change in the barrier for electrons between insulators was no better than predicting none.", "caveats": ["By our own rule, a cell is partly crystallised if its cations' strongest Bragg peak is over half a perfect crystal's. Glassy ones have 0.15 to 0.4 of it, and some lie between.", "The hybrid's gaps of these glasses can miss those of real films by about 2 eV either way. Silica's is 9.9 eV against a measured 8.9 (Afanas'ev and Stesmans, 2000), and MgO's barriers on GaN are 2.3 eV for holes and 0.1 for electrons, against a measured 1.2 and 2.8 (Supardan and colleagues, 2019)."], "quench_ps": 14.1, "partly_crystallised": false, "density_g_cm3": 2.952, "optical_permittivity_zz": 3.323, "gap_ev": {"r2scan": 3.294, "hse06": 4.589, "dielectric_dependent_pbe0": 5.888, "dielectric_dependent_pbe0_with_vibrations": 5.588}, "cations": {"Al": {"anions_around": 4.3, "median_bond_angstrom": 1.789}, "Ti": {"anions_around": 5.25, "median_bond_angstrom": 1.921}}, "largest_force_left_ev_angstrom": 0.033, "structure_from_learned_potential": {"lattice_angstrom": [[11.378, 0.0, 0.0], [0.0, 11.378, 0.0], [0.0, 0.0, 11.378]], "sites_fractional": [["Ti", 0.0282, 0.6993, 0.5941], ["O", 0.667, 0.0329, 0.2623], ["O", 0.3562, 0.686, 0.0253], ["Ti", 0.198, 0.6588, 0.1008], ["Al", 0.7869, 0.6938, 0.7589], ["Ti", 0.0686, 0.7777, 0.8573], ["O", 0.9914, 0.5395, 0.5665], ["Al", 0.1689, 0.4239, 0.7853], ["Al", 0.5654, 0.6788, 0.2763], ["O", 0.5145, 0.5405, 0.8804], ["Al", 0.2654, 0.4058, 0.2582], ["O", 0.1101, 0.9338, 0.3243], ["O", 0.3764, 0.7822, 0.5319], ["Al", 0.7174, 0.5483, 0.5151], ["Al", 0.1664, 0.2346, 0.0274], ["Al", 0.5433, 0.3135, 0.6341], ["O", 0.9463, 0.7201, 0.7323], ["O", 0.8308, 0.6465, 0.1298], ["Al", 0.851, 0.2011, 0.7521], ["O", 0.617, 0.568, 0.3855], ["O", 0.5883, 0.6233, 0.1357], ["O", 0.8331, 0.2834, 0.8855], ["O", 0.8297, 0.3252, 0.6548], ["Ti", 0.2454, 0.0105, 0.9638], ["O", 0.9249, 0.9775, 0.1119], ["O", 0.4072, 0.3581, 0.6959], ["Al", 0.6407, 0.8916, 0.2085], ["O", 0.5999, 0.3175, 0.7898], ["O", 0.815, 0.44, 0.4552], ["O", 0.2812, 0.0294, 0.5633], ["O", 0.0044, 0.4498, 0.7916], ["O", 0.011, 0.31, 0.4887], ["O", 0.669, 0.7922, 0.3266], ["O", 0.4347, 0.3161, 0.4914], ["Ti", 0.4557, 0.3999, 0.8505], ["Ti", 0.3051, 0.6697, 0.636], ["O", 0.8906, 0.8232, 0.2845], ["O", 0.1847, 0.313, 0.6614], ["O", 0.1492, 0.0732, 0.0756], ["O", 0.9722, 0.8023, 0.4837], ["Al", 0.0058, 0.1016, 0.1365], ["O", 0.6379, 0.2043, 0.5639], ["O", 0.7561, 0.081, 0.7425], ["O", 0.17, 0.707, 0.4181], ["Ti", 0.0494, 0.794, 0.3268], ["Ti", 0.4109, 0.9525, 0.5295], ["O", 0.4207, 0.39, 0.2894], ["O", 0.4636, 0.1658, 0.1837], ["Ti", 0.8767, 0.83, 0.1001], ["O", 0.9911, 0.51, 0.3023], ["Al", 0.9685, 0.1807, 0.4103], ["O", 0.3304, 0.9236, 0.3759], ["O", 0.0495, 0.7054, 0.1726], ["Al", 0.3777, 0.6128, 0.8935], ["O", 0.7402, 0.6641, 0.8993], ["O", 0.7239, 0.8577, 0.0865], ["Ti", 0.7978, 0.8203, 0.4246], ["O", 0.2846, 0.165, 0.3539], ["O", 0.2178, 0.5251, 0.6618], ["O", 0.1346, 0.3305, 0.9095], ["O", 0.2169, 0.5264, 0.1741], ["O", 0.0072, 0.2347, 0.0518], ["O", 0.2599, 0.2992, 0.1374], ["Al", 0.9584, 0.5696, 0.1694], ["O", 0.7254, 0.8253, 0.7103], ["O", 0.3713, 0.7004, 0.7677], ["O", 0.1591, 0.7496, 0.6682], ["O", 0.2265, 0.4094, 0.4139], ["O", 0.5015, 0.8268, 0.2046], ["Al", 0.6192, 0.1624, 0.1902], ["Ti", 0.7066, 0.5963, 0.0364], ["Ti", 0.436, 0.2187, 0.3541], ["Ti", 0.204, 0.0403, 0.4134], ["O", 0.265, 0.7767, 0.2027], ["O", 0.301, 0.4757, 0.8695], ["Al", 0.8983, 0.465, 0.6805], ["Ti", 0.6749, 0.3034, 0.9473], ["O", 0.6823, 0.1905, 0.0575], ["Al", 0.3874, 0.8118, 0.1087], ["O", 0.7736, 0.6925, 0.5012], ["Al", 0.0738, 0.2194, 0.6107], ["O", 0.8161, 0.1867, 0.4371], ["O", 0.616, 0.2384, 0.329], ["O", 0.4912, 0.3191, 0.9894], ["Al", 0.9703, 0.4512, 0.4363], ["Ti", 0.6845, 0.9655, 0.6641], ["O", 0.9514, 0.8054, 0.953], ["Al", 0.7532, 0.3111, 0.519], ["O", 0.7328, 0.9622, 0.4978], ["O", 0.3034, 0.1683, 0.9561], ["O", 0.4956, 0.0762, 0.4334], ["O", 0.6168, 0.4259, 0.5474], ["O", 0.5239, 0.9673, 0.6436], ["O", 0.421, 0.6398, 0.3333], ["O", 0.7134, 0.4343, 0.0189], ["Ti", 0.6617, 0.1069, 0.4273], ["O", 0.0741, 0.1033, 0.5018], ["O", 0.9743, 0.4765, 0.0467], ["O", 0.9958, 0.1718, 0.7282], ["Ti", 0.4837, 0.4813, 0.4197], ["Ti", 0.2872, 0.4033, 0.5627], ["Al", 0.3905, 0.2378, 0.0701], ["O", 0.7753, 0.5603, 0.6748], ["O", 0.3928, 0.5423, 0.5379], ["O", 0.1588, 0.9133, 0.8714], ["Ti", 0.3132, 0.758, 0.3685], ["O", 0.0187, 0.1536, 0.2756], ["O", 0.3644, 0.9347, 0.0241], ["O", 0.1441, 0.6671, 0.9419], ["Ti", 0.9735, 0.361, 0.9459]]}, "structure_after_r2scan": {"lattice_angstrom": [[11.633, -0.094, -0.169], [-0.094, 11.359, -0.258], [-0.169, -0.258, 11.148]], "sites_fractional": [["Ti", 0.0205, 0.7042, 0.5887], ["O", 0.6635, 0.0326, 0.2598], ["O", 0.3507, 0.6864, 0.0337], ["Ti", 0.1959, 0.6518, 0.1016], ["Al", 0.7895, 0.6954, 0.7614], ["Ti", 0.0655, 0.7667, 0.8589], ["O", 0.9891, 0.5418, 0.5647], ["Al", 0.1741, 0.427, 0.7887], ["Al", 0.5614, 0.6818, 0.2811], ["O", 0.5189, 0.5446, 0.8957], ["Al", 0.2728, 0.4054, 0.2583], ["O", 0.1131, 0.9417, 0.3177], ["O", 0.3657, 0.7874, 0.5435], ["Al", 0.7221, 0.5499, 0.5098], ["Al", 0.1674, 0.2328, 0.0218], ["Al", 0.5467, 0.3178, 0.6326], ["O", 0.9427, 0.7243, 0.7298], ["O", 0.8287, 0.6459, 0.1283], ["Al", 0.8505, 0.2059, 0.7441], ["O", 0.6125, 0.5785, 0.3945], ["O", 0.5874, 0.6219, 0.139], ["O", 0.8333, 0.2882, 0.8834], ["O", 0.8269, 0.3295, 0.6509], ["Ti", 0.2402, 0.0053, 0.9718], ["O", 0.9202, 0.9769, 0.0973], ["O", 0.4134, 0.3608, 0.6956], ["Al", 0.6395, 0.8872, 0.2059], ["O", 0.6025, 0.3225, 0.7914], ["O", 0.8097, 0.4355, 0.4457], ["O", 0.2868, 0.0374, 0.5704], ["O", 0.0105, 0.4497, 0.7873], ["O", 0.0054, 0.3138, 0.4883], ["O", 0.6756, 0.7917, 0.324], ["O", 0.4377, 0.3154, 0.4911], ["Ti", 0.4614, 0.401, 0.856], ["Ti", 0.2991, 0.6687, 0.6426], ["O", 0.8946, 0.8287, 0.2789], ["O", 0.1911, 0.3121, 0.6624], ["O", 0.1472, 0.0739, 0.0818], ["O", 0.9791, 0.8171, 0.4819], ["Al", 0.0009, 0.1032, 0.1242], ["O", 0.6382, 0.2057, 0.5654], ["O", 0.7608, 0.0815, 0.7424], ["O", 0.1649, 0.7111, 0.418], ["Ti", 0.0533, 0.8, 0.3241], ["Ti", 0.4094, 0.9544, 0.5359], ["O", 0.4253, 0.3959, 0.2902], ["O", 0.4666, 0.1656, 0.1807], ["Ti", 0.869, 0.8296, 0.0948], ["O", 0.9847, 0.5146, 0.302], ["Al", 0.9624, 0.1801, 0.4063], ["O", 0.3315, 0.9218, 0.3804], ["O", 0.0516, 0.7008, 0.1734], ["Al", 0.3838, 0.6128, 0.9012], ["O", 0.7388, 0.6613, 0.8979], ["O", 0.7178, 0.8521, 0.081], ["Ti", 0.8072, 0.8195, 0.4204], ["O", 0.2892, 0.159, 0.3503], ["O", 0.221, 0.5226, 0.6652], ["O", 0.141, 0.3376, 0.912], ["O", 0.22, 0.5246, 0.1793], ["O", 0.0122, 0.2281, 0.0332], ["O", 0.2653, 0.2964, 0.1361], ["Al", 0.9536, 0.5714, 0.1674], ["O", 0.7244, 0.82, 0.708], ["O", 0.37, 0.7009, 0.7774], ["O", 0.1517, 0.7403, 0.674], ["O", 0.232, 0.4008, 0.4129], ["O", 0.5011, 0.8264, 0.2105], ["Al", 0.62, 0.1636, 0.1901], ["Ti", 0.6994, 0.5967, 0.0355], ["Ti", 0.4409, 0.2096, 0.3555], ["Ti", 0.2097, 0.0426, 0.4169], ["O", 0.2595, 0.7781, 0.2086], ["O", 0.3103, 0.4745, 0.8729], ["Al", 0.9013, 0.4677, 0.6774], ["Ti", 0.6808, 0.3006, 0.9467], ["O", 0.6823, 0.1898, 0.0572], ["Al", 0.3796, 0.8159, 0.1207], ["O", 0.7984, 0.6856, 0.4878], ["Al", 0.073, 0.2274, 0.6087], ["O", 0.8138, 0.1793, 0.4408], ["O", 0.6173, 0.2375, 0.3359], ["O", 0.4893, 0.3119, 0.9878], ["Al", 0.9615, 0.4498, 0.4309], ["Ti", 0.6866, 0.961, 0.6657], ["O", 0.9499, 0.7891, 0.9549], ["Al", 0.7471, 0.3108, 0.5116], ["O", 0.7331, 0.9591, 0.4993], ["O", 0.2964, 0.1607, 0.9517], ["O", 0.4965, 0.0732, 0.4316], ["O", 0.6177, 0.4285, 0.5447], ["O", 0.5297, 0.9693, 0.646], ["O", 0.4201, 0.6452, 0.3381], ["O", 0.7114, 0.4342, 0.0252], ["Ti", 0.6628, 0.0994, 0.43], ["O", 0.0777, 0.1113, 0.493], ["O", 0.9747, 0.4748, 0.0441], ["O", 0.9935, 0.1828, 0.7243], ["Ti", 0.4848, 0.484, 0.4251], ["Ti", 0.2924, 0.3999, 0.565], ["Al", 0.3898, 0.2336, 0.0667], ["O", 0.7804, 0.5623, 0.6697], ["O", 0.3903, 0.5446, 0.5424], ["O", 0.1523, 0.9035, 0.8771], ["Ti", 0.3096, 0.7551, 0.3754], ["O", 0.9894, 0.1666, 0.2621], ["O", 0.3585, 0.9377, 0.0381], ["O", 0.1409, 0.6546, 0.9398], ["Ti", 0.98, 0.3594, 0.9372]]}, "run_times": ["r²SCAN and HSE06 on the channel's crystal in our DFT code (8 atoms): 8 s on 16 vCPUs (Intel Xeon).", "melt, quench and vibrations of the glass with PET-MAD, 6 runs (110 atoms): 818 to 1,363 s each on 4 vCPUs (Intel Xeon).", "r²SCAN relaxation of the glass in our DFT code, 6 runs (110 atoms): 114 to 442 s each on 16 vCPUs (AMD EPYC, Intel Xeon).", "levels of the glass in our DFT code, once with HSE06 and twice with dielectric-dependent PBE0, 6 runs (110 atoms): 258 to 387 s each on 16 vCPUs (AMD EPYC, Intel Xeon).", "melt and quench of the insulator on the channel with PET-MAD, 10 runs (290 atoms): 735 to 1,549 s each on 16 vCPUs (AMD EPYC, Intel Xeon).", "r²SCAN relaxation of the stack in our DFT code, 10 runs (386 atoms): 196 to 386 s each on 16 vCPUs (AMD EPYC)."]}